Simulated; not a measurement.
{"formula": "Au5Zn4Bi", "space_group": "P4/mmm", "property": "orbital make-up of the electronic states", "method": {"name": "r²SCAN, with Löwdin's projections of the states", "program": "our DFT code", "known_error": "In our tests on 61 crystals, our DFT code and VASP agreed within 0.05 eV on a centre and 1 point on a share nine times in ten, but another choice of orbitals often changes a share by 10 to 60% of itself, and typically moves a centre by 0.1 eV, or by 0.3 for an early metal's d and 0.7 for a metal's p."}, "notes": ["Our DFT code projects the states on free atoms' orbitals, made orthogonal by Löwdin's method, and our own script averages over energy, so counts and shares are approximate.", "A shell's centre is the mean energy of the middle 80% of its filled states, over all its element's atoms, and its marks are the means around their 10% and 90% points. Its count includes its share of the bonds, so a formally empty shell has one too.", "In our tests against measurement (in arXiv:1505.05245 and arXiv:2007.11150), r²SCAN put the d states of Zn and Cd 1.6 to 3.2 eV too high.", "Energies are from the Fermi level, and states are counted down to −12 eV, or −17 for Zn 3d, Bi 6s and Bi 6p. A shell may have gaps between its marks, so its centre is a mean and needn't be a level. Weight in a distant band can pull a mark far out, and the centre too.", "Densities of states are of both spins, and are converged to about 5%, except beside narrow peaks and in dips. Those at the Fermi level are averaged over about 0.1 eV, so beside a steep edge they take in its tail.", "These states are calculated without spin–orbit coupling, which would split Au 5d and Bi 6p."], "caution": "Some of these results are doubtful; see the notes after them.", "values": {"filled_shells": {"Au 5d": {"electrons_per_atom": 9.8, "centre_eV": -5.01, "lower_mark_eV": -6.9, "upper_mark_eV": -3.7}, "Zn 3d": {"electrons_per_atom": 10.0, "centre_eV": -7.93, "lower_mark_eV": -8.3, "upper_mark_eV": -6.8}, "Bi 6s": {"electrons_per_atom": 1.9, "centre_eV": -11.09, "lower_mark_eV": -13.3, "upper_mark_eV": -4.5}, "Bi 6p": {"electrons_per_atom": 3.3, "centre_eV": -3.59, "lower_mark_eV": -8.0, "upper_mark_eV": -0.7}}, "states_at_the_fermi_level_per_eV_per_atom": 0.25, "mean_states_per_eV_per_atom_in_ranges_from_the_fermi_level": {"−1.5 to 0 eV": 0.27, "−0.3 to 0 eV": 0.25, "0 to 0.3 eV": 0.27, "0 to 1.5 eV": 0.26}, "shares_at_the_fermi_level_percent": {"Bi 6p": 14, "Au 5d": 11, "Bi 6s": 1, "Zn 3d": 1, "the rest": 74}, "states_at_the_fermi_level_per_eV_per_atom_of_its_element": {"Au 5d": 0.053, "Zn 3d": 0.005, "Bi 6s": 0.025, "Bi 6p": 0.35}}, "structure": {"cell": {"a": 3.213, "c": 16.815}, "sites": [["Au", "1a", 0, 0, 0], ["Au", "2g", 0, 0, 0.1809], ["Au", "2g", 0, 0, 0.3584], ["Zn", "2h", 0.5, 0.5, 0.0911], ["Zn", "2h", 0.5, 0.5, 0.2731], ["Bi", "1d", 0.5, 0.5, 0.5]], "relaxed_in": "r²SCAN", "starting_structure": "a calculated one from the Alexandria database"}, "ground_state": {"method": "r²SCAN", "program": "our DFT code", "energy_above_hull_meV_per_atom": 59, "magnetic_order": "none"}, "notes_on_the_results": {"notes": ["Within 1.5 eV of the Fermi level the density of states, per eV and atom and averaged over about 0.1 eV, is highest (0.32) at −0.50 eV. Within 1.5 eV of the Fermi level it is lowest (0.23) at +1.15 eV.", "The rest of the states lies in shells that aren't named, such as most elements' outer s, or in no orbital, as between the atoms. At the Fermi level it is so large that the named shells are a poor description. Most metals' empty p shells aren't projected on, so their neighbours' counts and shares take in part of that weight."]}, "run_times": {"this_property": ["Our DFT code, r²SCAN single point with density of states (10 atoms, 363 k-points, 1,600-point k-mesh for the density of states): 10 s on 16 vCPUs (AMD EPYC)."]}}